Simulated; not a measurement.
{"formula": "BiCo2BP2O10", "space_group": "P2_1/m", "property": "phonon spectrum", "method": {"name": "harmonic phonons by finite displacements in r²SCAN+U", "program": "The DFT code for the forces and phonopy 4.13 for the interpolation, with our own scripts for the force constants and sums", "known_error": "In our tests of r²SCAN on magnetic insulators, mostly with a U, the highest optical frequency at Γ, without any longitudinal shift, was typically 1% from the measured one and at worst 35% (17 crystals), and the entropy, which lacks the spins' part, up to 22% too low (4)."}, "notes": ["The force constants are from frozen waves at 8 distinct wavevectors, on a superlattice that is at least 10 Å across.", "The LO–TO splitting is from Born charges and ε∞ found by perturbation theory with PBEsol+U, on the crystal as relaxed in PBEsol+U, with a U of 3.32 eV on Co, so the longitudinal modes and the highest frequency are less sure than the rest.", "The optical frequencies at Γ are without the shift of the longitudinal modes.", "The sums over the modes are given whether or not the crystal survives to each temperature, and leave out anharmonicity, thermal expansion and the spins' part.", "An instability between the calculated wavevectors could be missed, as could a weak one to a uniform strain.", "The Debye temperature is that of a Debye spectrum with the same mean frequency, and can lie far from the usual one, which rests on the sound waves.", "The dispersion's lines are in the reciprocal axes of the conventional cell, and run from Γ up to the wave that doubles the primitive cell. A point with * is interpolated, which is least sure for the lowest branches, and can make a real mode imaginary. At ζ = 0 the longitudinal modes have their shift for that direction. Only the lowest and the highest modes are listed, and … stands for the rest.", "Wavevectors q are in the reciprocal axes of the conventional cell.", "The vibrations are calculated without spin–orbit coupling, which can shift them with such heavy atoms.", "The remaining notes are on the crystal's structure and ground state.", "In our tests on oxides, the gap in r²SCAN with a U missed measured ones by 0.5 eV on average, and was about as often too wide as too narrow.", "With spin–orbit coupling a gap in r²SCAN+U is usually too narrow, so it needn't be nearer the real one than the gap without.", "r²SCAN+U can choose the wrong magnetic order, or give one to a crystal that really has none."], "caution": "The crystal's structure or ground state is in some doubt; see the notes after the results.", "structure": {"cell": {"a": 5.064, "b": 11.292, "c": 6.441, "beta": 108.2}, "sites": [["Bi", "2e", 0.2478, 0.25, 0.0612], ["Co", "4f", 0.1453, 0.605, 0.6603], ["B", "2e", 0.4327, 0.25, 0.5145], ["P", "4f", 0.299, 0.5638, 0.214], ["O", "2e", 0.1438, 0.25, 0.3596], ["O", "2e", 0.6216, 0.25, 0.3859], ["O", "4f", 0.0959, 0.5465, 0.346], ["O", "4f", 0.145, 0.6245, 0.9954], ["O", "4f", 0.4323, 0.0524, 0.1788], ["O", "4f", 0.4569, 0.1441, 0.6554]], "relaxed_in": "r²SCAN+U (U = 2.3 eV on Co)", "starting_structure": "a measured one from the Crystallography Open Database"}, "values": {"has_imaginary_modes": false, "highest_frequency_cm-1": 1170, "optical_frequencies_at_gamma_cm-1": [75, 79, 88, 92, 112, 115, 120, 129, 136, 142, 142, 149, 154, 162, 174, 186, 187, 194, 201, 205, 211, 215, 215, 218, 229, 241, 243, 251, 253, 262, 265, 284, 300, 303, 304, 319, 323, 326, 330, 347, 359, 366, 376, 400, 408, 419, 424, 426, 429, 440, 442, 511, 516, 533, 534, 536, 536, 548, 552, 560, 566, 572, 597, 615, 616, 623, 627, 632, 636, 759, 759, 845, 863, 870, 870, 943, 945, 994, 1001, 1005, 1011, 1012, 1021, 1022, 1035, 1039, 1040, 1059, 1070, 1074, 1090, 1107, 1164], "highest_longitudinal_frequency_at_gamma_cm-1": 1170, "frequencies_at_zone_boundary_cm-1": {"q = (0, 1/2, 0)": [43, 43, 56, 56, 86, 86, 104, 104, 115, 115, 131, 131, 136, 136, 160, 160, 171, 171, 191, 191, 203, 203, 205, 205, 213, 213, 226, 226, 251, 251, 258, 258, 277, 277, 282, 282, 313, 313, 316, 316, 333, 333, 342, 342, 372, 372, 408, 408, 417, 417, 426, 426, 445, 445, 519, 519, 528, 528, 536, 536, 551, 551, 567, 567, 597, 597, 619, 619, 623, 623, 634, 634, 759, 759, 866, 866, 870, 870, 944, 944, 1000, 1000, 1006, 1006, 1022, 1022, 1037, 1037, 1039, 1039, 1072, 1072, 1099, 1099, 1163, 1163], "q = (1/2, 0, 1/2)": [58, 60, 70, 77, 99, 103, 107, 132, 136, 137, 148, 153, 157, 157, 167, 169, 174, 180, 181, 185, 192, 196, 202, 211, 215, 220, 228, 232, 232, 242, 249, 255, 271, 274, 281, 283, 304, 307, 315, 319, 323, 362, 364, 366, 374, 382, 390, 419, 420, 429, 439, 439, 446, 446, 510, 514, 531, 532, 535, 535, 538, 548, 555, 563, 565, 596, 609, 621, 626, 628, 635, 640, 741, 750, 845, 846, 869, 875, 965, 971, 993, 994, 1001, 1009, 1019, 1022, 1024, 1029, 1039, 1058, 1062, 1077, 1101, 1110, 1111, 1143], "q = (0, 1/2, 1/2)": [64, 64, 77, 77, 96, 96, 116, 116, 118, 118, 136, 136, 141, 141, 158, 158, 173, 173, 186, 186, 192, 192, 196, 196, 216, 216, 230, 230, 244, 244, 254, 254, 265, 265, 276, 276, 277, 277, 322, 322, 332, 332, 362, 362, 385, 385, 408, 408, 429, 429, 434, 434, 452, 452, 518, 518, 522, 522, 531, 531, 535, 535, 565, 565, 580, 580, 623, 623, 625, 625, 643, 643, 760, 760, 852, 852, 892, 892, 947, 947, 994, 994, 1000, 1000, 1023, 1023, 1028, 1028, 1058, 1058, 1075, 1075, 1099, 1099, 1155, 1155], "q = (1/2, 0, 0)": [65, 72, 73, 88, 98, 102, 116, 116, 123, 131, 134, 139, 149, 154, 155, 160, 163, 173, 184, 186, 189, 198, 200, 204, 210, 225, 227, 232, 232, 241, 242, 260, 266, 270, 289, 290, 304, 306, 324, 326, 342, 343, 369, 369, 383, 388, 396, 427, 428, 429, 429, 445, 447, 455, 512, 516, 527, 527, 528, 531, 532, 536, 562, 566, 572, 582, 610, 623, 624, 633, 648, 653, 738, 739, 842, 849, 883, 899, 959, 966, 993, 996, 1002, 1007, 1013, 1021, 1031, 1036, 1044, 1045, 1052, 1086, 1094, 1107, 1113, 1144], "q = (1/2, 1/2, 0)": [66, 66, 84, 84, 97, 97, 119, 119, 129, 129, 135, 135, 149, 149, 158, 158, 172, 172, 190, 190, 194, 194, 203, 203, 216, 216, 224, 224, 243, 243, 250, 250, 268, 268, 289, 289, 304, 304, 328, 328, 333, 333, 372, 372, 385, 385, 418, 418, 424, 424, 435, 435, 453, 453, 516, 516, 523, 523, 531, 531, 536, 536, 565, 565, 574, 574, 616, 616, 631, 631, 649, 649, 738, 738, 846, 846, 888, 888, 961, 961, 996, 996, 1009, 1009, 1017, 1017, 1033, 1033, 1043, 1043, 1068, 1068, 1100, 1100, 1130, 1130], "q = (0, 0, 1/2)": [67, 67, 70, 73, 91, 99, 105, 110, 123, 131, 133, 135, 146, 148, 152, 153, 162, 170, 175, 187, 195, 198, 199, 205, 214, 222, 223, 233, 233, 244, 254, 255, 262, 262, 270, 271, 283, 304, 312, 328, 328, 351, 356, 362, 377, 385, 398, 419, 423, 430, 434, 443, 447, 453, 514, 518, 518, 521, 533, 534, 535, 537, 558, 569, 582, 591, 601, 621, 625, 637, 638, 649, 759, 761, 843, 859, 888, 898, 946, 949, 990, 992, 1003, 1005, 1023, 1024, 1024, 1046, 1056, 1057, 1072, 1075, 1075, 1106, 1154, 1158], "q = (1/2, 1/2, 1/2)": [67, 67, 70, 70, 98, 98, 128, 128, 138, 138, 153, 153, 163, 163, 168, 168, 180, 180, 182, 182, 190, 190, 202, 202, 221, 221, 227, 227, 235, 235, 270, 270, 274, 274, 277, 277, 293, 293, 319, 319, 336, 336, 361, 361, 377, 377, 405, 405, 433, 433, 439, 439, 444, 444, 518, 518, 525, 525, 532, 532, 545, 545, 563, 563, 576, 576, 621, 621, 623, 623, 638, 638, 745, 745, 846, 846, 872, 872, 967, 967, 994, 994, 1006, 1006, 1020, 1020, 1027, 1027, 1053, 1053, 1068, 1068, 1103, 1103, 1128, 1128]}, "dispersion_cm-1": {"(ζ, 0, 0)": {"ζ = 0": [0, 0, 0, 75, 79, 88, 92, 112, 120, 124, 129, 142, 142, 142, 149, 154, 162, "…", 1070, 1074, 1107, 1142, 1169], "ζ = 1/4*": [55, 55, 71, 79, 85, 88, 95, 110, 119, 128, 128, 136, 144, 153, 153, 165, "…", 1081, 1083, 1103, 1139, 1145], "ζ = 1/2": [65, 72, 73, 88, 98, 102, 116, 116, 123, 131, 134, 139, 149, 154, 155, "…", 1086, 1094, 1107, 1113, 1144]}, "(0, ζ, 0)": {"ζ = 0": [0, 0, 0, 79, 88, 90, 92, 114, 115, 120, 133, 136, 142, 146, 149, 154, 162, "…", 1074, 1090, 1107, 1151, 1164], "ζ = 1/4*": [19, 29, 48, 68, 74, 93, 100, 113, 116, 124, 128, 128, 139, 143, 154, "…", 1074, 1093, 1104, 1155, 1165], "ζ = 1/2": [43, 43, 56, 56, 86, 86, 104, 104, 115, 115, 131, 131, 136, 136, 160, 160, 171, 171, 191, 191, 203, 203, 205, 205, 213, 213, 226, 226, 251, 251, "…", 1037, 1037, 1039, 1039, 1072, 1072, 1099, 1099, 1163, 1163]}, "(0, 0, ζ)": {"ζ = 0": [0, 0, 0, 75, 79, 88, 92, 112, 120, 120, 129, 137, 142, 142, 149, 154, 162, "…", 1070, 1074, 1107, 1145, 1167], "ζ = 1/4*": [43, 44, 71, 82, 82, 86, 97, 112, 123, 123, 125, 134, 138, 143, 149, 159, "…", 1072, 1075, 1107, 1150, 1162], "ζ = 1/2": [67, 67, 70, 73, 91, 99, 105, 110, 123, 131, 133, 135, 146, 148, 152, "…", 1075, 1075, 1106, 1154, 1158]}}, "density_of_states": {"bin_width_cm-1": 100, "percent_of_modes": [6, 16, 15, 10, 8, 12, 6, 2, 4, 4, 11, 3]}, "mean_frequency_cm-1": 491, "mean_frequency_by_element_cm-1": {"Bi": 106, "Co": 200, "B": 813, "P": 647, "O": 525}, "debye_temperature_of_the_mean_frequency_K": 942, "widest_gap_cm-1": 85, "branch_groups": [{"branches": 54, "range_cm-1": [0, 455], "kinetic_energy_percent": {"O": 58, "Co": 22, "Bi": 11}}, {"branches": 18, "range_cm-1": [507, 653], "kinetic_energy_percent": {"O": 80, "P": 17}}, {"branches": 2, "range_cm-1": [738, 762], "kinetic_energy_percent": {"O": 87}}, {"branches": 4, "range_cm-1": [841, 922], "kinetic_energy_percent": {"B": 58, "O": 40}}, {"branches": 2, "range_cm-1": [943, 971], "kinetic_energy_percent": {"B": 47, "O": 47}}, {"branches": 16, "range_cm-1": [990, 1170], "kinetic_energy_percent": {"O": 63, "P": 29}}], "zero_point_energy_meV_per_atom": 91.3, "vibrational_free_energy_meV_per_atom": {"50 K": 91, "100 K": 90, "200 K": 82, "298 K": 69, "600 K": -4, "1000 K": -151}, "vibrational_entropy_J_per_K_mol_atoms": {"50 K": 1.0, "100 K": 3.9, "200 K": 10.4, "298 K": 16.1, "600 K": 29.4, "1000 K": 41.0}, "isochoric_heat_capacity_J_per_K_mol_atoms": {"50 K": 2.3, "100 K": 6.4, "200 K": 12.4, "298 K": 16.2, "600 K": 21.6, "1000 K": 23.6}, "isochoric_specific_heat_at_298_K_J_per_g_K": 0.462, "mean_on_site_force_constant_N_per_m": {"Bi": 215, "Co": 163, "B": 461, "P": 1000, "O": 344}, "rms_displacement_along_one_axis_at_298_K_Å": {"Bi": 0.075, "Co": 0.075, "B": 0.07, "P": 0.063, "O": 0.084}, "rms_displacement_along_one_axis_at_0_K_Å": {"Bi": 0.031, "Co": 0.041, "B": 0.05, "P": 0.038, "O": 0.055}, "rms_displacement_by_axis_at_298_K_Å": {"Bi": {"a": 0.074, "b": 0.083, "c": 0.066}, "Co": {"a": 0.076, "b": 0.074, "c": 0.073}, "B": {"a": 0.069, "b": 0.072, "c": 0.071}, "P": {"a": 0.066, "b": 0.059, "c": 0.063}, "O": {"a": 0.082, "b": 0.084, "c": 0.084}}}, "ground_state": {"method": "r²SCAN+U", "program": "dft", "energy_above_hull_meV_per_atom": 0, "magnetic_order": "antiferromagnetic"}, "notes_on_the_results": {"notes": ["The zone's boundary is listed only where a wave doubles the cell. The softest mode there has 39% of its kinetic energy on Bi, 28% on O, 21% on Co and 11% on P.", "The forces are those of its calculated antiferromagnetic order at 0 K.", "The remaining notes are on the crystal's structure and ground state.", "The ground state's band edges weren't searched for again with spin–orbit coupling, so its gap with that may be too wide."]}, "run_times": {"this_property": ["r²SCAN+U single point, 227 runs (spin-polarised): from 57 s (64 atoms, 24 k-points) to 3.8 min (128 atoms, 12 k-points) on 16 vCPUs, summing to 9.3 h.", "PBEsol+U single point, 3 runs (64 atoms, spin-polarised): from 21 s (20 k-points) to 53 s (60 k-points) on 16 vCPUs (AMD EPYC), summing to 96 s.", "PBEsol+U search for the lowest filling of the orbitals (64 atoms, 4 k-points, spin-polarised, light settings): 76 s on 16 vCPUs (AMD EPYC).", "PBEsol+U relaxation (64 atoms, 20 k-points, spin-polarised, 6 steps): 40 s on 16 vCPUs (AMD EPYC).", "PBEsol+U single point with band energies, 3 runs (64 atoms, 60 k-points, spin-polarised): from 56 s (bands at 10 k-points) to 1.8 min (bands at 50 k-points) on 16 vCPUs, summing to 4.3 min.", "PBEsol+U DFPT permittivity and Born charges with their ground state (64 atoms, 20 k-points, spin-polarised): 49 min on 16 vCPUs (AMD EPYC).", "phonopy, phonon spectrum and thermal properties from given force constants (32 atoms): 12 s on 4 vCPUs (AMD EPYC).", "phonopy, phonon density of states from given force constants (32 atoms): 5 s on 4 vCPUs (AMD EPYC).", "phonopy, phonon dispersion from given force constants (32 atoms): 3 s on 4 vCPUs (AMD EPYC).", "Together these used 164 vCPU-hours."]}}